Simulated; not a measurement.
{"formula": "CsCaMnCl5", "space_group": "C2/c", "property": "magnetic ground state among collinear orders", "method": {"name": "r²SCAN+U+rVV10 (U = 1.7 eV on Mn)", "program": "dft", "known_error": "On oxides and halides with a U in our tests, it told rightly whether a magnet has a net moment or is an antiferromagnet in 158 of 184, missed measured ordered moments by 0.3 μB on average, and gave an order to 10 of 11 that really have none. Its competing phases and elements may have used any of our builds. Put on one zero, their energies agreed within 0.13 meV per atom in nine of ten, but about one magnetic run in fifty ended in another state."}, "notes": ["The moments are spins alone, and a site's is that within a sphere whose radius is about 0.4 of its atom's shortest bond.", "A label such as Cl2 counts that element's sites, in the structure's order.", "In our tests on five chlorides and bromides, the gap in r²SCAN with a U was up to 1.5 eV too narrow."], "caution": "Some of these results are doubtful; see the notes after them.", "values": {"magnetic_order": "ferromagnetic", "kind_of_order_is_decided_in_this_method": false, "net_moment_μB_per_formula_unit": 5.0, "magnetisation_T": 0.23, "site_moments_μB": {"Mn": 4.35, "Cl2": 0.03, "Cl3": 0.03}, "list_of_orders": [{"order": "spins opposed in all of the Mn–Mn pairs at 5.49 Å and none at 6.73 Å", "energy_meV_per_magnetic_atom": -0.2}, {"order": "spins opposed in half of the Mn–Mn pairs at 5.49 Å and half at 6.73 Å", "energy_meV_per_magnetic_atom": -0.2}, {"order": "spins opposed in none of the Mn–Mn pairs at 5.49 Å and all at 6.73 Å", "energy_meV_per_magnetic_atom": -0.2}, {"order": "spins opposed in half of the Mn–Mn pairs at 5.49 Å and none at 6.73 Å", "energy_meV_per_magnetic_atom": -0.2}, {"order": "parallel spins", "energy_meV_per_magnetic_atom": 0}]}, "structure": {"cell": {"a": 9.048, "b": 12.349, "c": 9.78, "beta": 112.01}, "sites": [["Cs", "4e", 0, 0.3455, 0.25], ["Ca", "4a", 0, 0, 0], ["Mn", "4e", 0, 0.6874, 0.25], ["Cl", "4e", 0, 0.0755, 0.25], ["Cl", "8f", 0.1054, 0.2051, 0.6069], ["Cl", "8f", 0.1889, 0.4227, 0.9349]], "relaxed_in": "r²SCAN+U+rVV10 (U = 1.7 eV on Mn)", "starting_structure": "a calculated one from the Alexandria database"}, "ground_state": {"method": "r²SCAN+U+rVV10", "program": "dft", "energy_above_hull_meV_per_atom": 73}, "notes_on_the_results": {"notes": ["By their coarse meshes of k-points, the list's energies can be several meV off.", "The lowest orders that were compared lie within 1 meV per magnetic atom of each other, so in this method the crystal would order only below about 10 K, if at all, unless other pairs of spins couple more strongly.", "The magnetic order is undecided, since the lowest states are too close to rank with confidence. One of them has opposed spins and no net moment, and the values are for another.", "No state is clearly lower than this one, of those found from nine collinear starts. The list's distances and energies, per Mn, are from rougher runs with fewer k-points, on the structure relaxed from parallel spins. With the two compared states relaxed and with the full k-points, the lowest of them lies 0.1 meV per Mn below this state, which is too little to count. The gap depends on the order: in r²SCAN+U+rVV10 and on the same k-points, another state, with opposed spins and no net moment, has a gap that is 0.26 eV wider. The list leaves out further states, from −0.1 up."]}}